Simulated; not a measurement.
{"formula": "AgMn2SnSe4", "space_group": "I-42m", "property": "phonon spectrum", "method": {"name": "harmonic phonons by finite displacements in r²SCAN+rVV10", "program": "Our DFT code for the forces and phonopy 4.13 for the interpolation, with our own scripts for the force constants and sums", "known_error": "In our tests of r²SCAN, 11 of 136 crystals with a measured structure had an imaginary mode, and in 7 crystals whose lowest mode was at 20i to 73i cm⁻¹, VASP's lay within 9 cm⁻¹ of it."}, "notes": ["The force constants are from frozen waves at 4 distinct wavevectors, on a superlattice that is at least 11 Å across. The softest waves were calculated again with more k-points.", "The electrons are smeared by 0.15 eV, which weakens any anomaly that comes from the Fermi surface.", "The zone's boundary is listed only where a wave doubles the cell.", "The k-points can move a metal's low modes far: in our tests a denser mesh raised one by half in one metal, and made a large imaginary one real in another.", "The dispersion's lines are in the reciprocal axes of the conventional cell, and run from Γ up to the wave that doubles the primitive cell. A point with * is interpolated, which is least sure for the lowest branches, and can make a real mode imaginary.", "A negative frequency is an imaginary one.", "Wavevectors q are in the reciprocal axes of the conventional cell.", "The values leave out spin–orbit coupling.", "The remaining notes are on the crystal's structure and ground state.", "Without a U, r²SCAN+rVV10 can turn an insulating sulfide or selenide with moments into a metal, as r²SCAN did GaV₄S₈ in our tests, though most such metals had no gap in HSE06 either.", "r²SCAN+rVV10 can give a metal moments that are too large, or that the real one lacks, and can choose the wrong order."], "caution": "Some of these results are doubtful; see the notes after them.", "values": {"has_imaginary_modes": true, "most_imaginary_frequency_cm-1": -19, "most_imaginary_at": "q = (0, 0, 1)", "highest_frequency_cm-1": 221, "optical_frequencies_at_gamma_cm-1": [36, 36, 51, 54, 54, 70, 132, 132, 144, 147, 158, 162, 171, 171, 177, 197, 197, 202, 212, 212, 212], "frequencies_at_zone_boundary_cm-1": {"q = (0, 0, 1)": [-19, -19, 30, 30, 38, 49, 49, 59, 83, 100, 134, 134, 154, 156, 163, 173, 173, 195, 199, 199, 208, 212, 212, 215], "q = (1/2, 1/2, 0)": [23, 27, 31, 34, 35, 39, 43, 61, 107, 107, 117, 135, 149, 156, 157, 177, 178, 181, 205, 208, 210, 210, 211, 212], "q = (1/2, 0, 1/2)": [23, 25, 35, 42, 49, 51, 58, 65, 96, 100, 126, 131, 145, 152, 155, 172, 181, 182, 200, 203, 211, 212, 216, 221]}, "dispersion_cm-1": {"(ζ, 0, 0)": {"ζ = 0": [0, 0, 0, 36, 36, 51, 54, 54, 70, 132, 132, 144, 147, 158, 162, 171, 171, 177, 197, 197, 202, 212, 212, 212], "ζ = 1/4*": [11, 23, 36, 38, 43, 51, 55, 59, 71, 125, 130, 139, 144, 155, 157, 172, 177, 179, 200, 201, 206, 211, 212, 217], "ζ = 1/2*": [25, 28, 35, 39, 46, 53, 62, 64, 93, 105, 119, 134, 146, 153, 154, 173, 180, 183, 199, 204, 211, 213, 215, 220], "ζ = 3/4*": [21, 21, 32, 35, 40, 51, 52, 60, 87, 105, 123, 134, 151, 155, 156, 175, 177, 189, 200, 209, 209, 211, 213, 216], "ζ = 1": [-19, -19, 30, 30, 38, 49, 49, 59, 83, 100, 134, 134, 154, 156, 163, 173, 173, 195, 199, 199, 208, 212, 212, 215]}, "(ζ, ζ, 0)": {"ζ = 0": [0, 0, 0, 36, 36, 51, 54, 54, 70, 132, 132, 144, 147, 158, 162, 171, 171, 177, 197, 197, 202, 212, 212, 212], "ζ = 1/8*": [8, 18, 32, 36, 40, 49, 51, 57, 71, 127, 133, 140, 146, 156, 159, 172, 174, 178, 199, 201, 202, 211, 213, 214], "ζ = 1/4*": [21, 28, 33, 37, 45, 46, 55, 67, 72, 116, 130, 135, 148, 155, 157, 174, 174, 181, 200, 206, 206, 211, 215, 215], "ζ = 3/8*": [26, 28, 32, 35, 37, 44, 52, 59, 94, 109, 123, 135, 150, 155, 156, 175, 177, 181, 202, 208, 209, 211, 213, 213], "ζ = 1/2": [23, 27, 31, 34, 35, 39, 43, 61, 107, 107, 117, 135, 149, 156, 157, 177, 178, 181, 205, 208, 210, 210, 211, 212]}, "(0, 0, ζ)": {"ζ = 0": [0, 0, 0, 36, 36, 51, 54, 54, 70, 132, 132, 144, 147, 158, 162, 171, 171, 177, 197, 197, 202, 212, 212, 212], "ζ = 1/4*": [3, 3, 25, 35, 35, 50, 53, 53, 68, 133, 133, 137, 148, 159, 162, 171, 171, 180, 197, 197, 204, 211, 212, 212], "ζ = 1/2*": [-6, -6, 32, 32, 44, 50, 51, 51, 65, 125, 133, 133, 149, 160, 161, 172, 172, 186, 198, 198, 209, 210, 212, 212], "ζ = 3/4*": [-15, -15, 30, 30, 40, 49, 49, 61, 70, 111, 134, 134, 152, 158, 162, 173, 173, 192, 199, 199, 209, 212, 212, 214], "ζ = 1": [-19, -19, 30, 30, 38, 49, 49, 59, 83, 100, 134, 134, 154, 156, 163, 173, 173, 195, 199, 199, 208, 212, 212, 215]}}, "density_of_states": {"bin_width_cm-1": 20, "percent_of_modes": [2, 15, 14, 4, 2, 5, 8, 12, 8, 6, 23, 0], "percent_imaginary": 0.2}, "mean_frequency_cm-1": null, "zero_point_energy_meV_per_atom": null, "vibrational_entropy_J_per_K_mol_atoms": null, "isochoric_heat_capacity_J_per_K_mol_atoms": null}, "structure": {"cell": {"a": 5.957, "c": 12.112}, "sites": [["Ag", "2a", 0, 0, 0], ["Mn", "4d", 0, 0.5, 0.25], ["Sn", "2b", 0, 0, 0.5], ["Se", "8i", 0.2452, 0.2452, 0.1356]], "relaxed_in": "r²SCAN+rVV10", "starting_structure": "a calculated one from the Alexandria database"}, "ground_state": {"method": "r²SCAN+rVV10", "program": "our DFT code", "energy_above_hull_meV_per_atom": 104, "magnetic_order": "ferromagnetic"}, "notes_on_the_results": {"notes": ["There are imaginary modes at 1 of the 4 wavevectors that were calculated. The lowest calculated mode is 19i cm⁻¹ at the zone-boundary point q = (0, 0, 1). It has 60% of its kinetic energy on Se, 25% on Mn and 15% on Sn, and moves the atoms mostly perpendicular to c. So in r²SCAN the crystal would distort at 0 K, but that functional can invent such a mode in a magnetic metal. In our test it gave a stable ferromagnet (hcp Co) a mode of about 250i cm⁻¹ in two codes, where PBEsol has a real one at 266 cm⁻¹.", "The sums over the modes don't count as values, since they need every mode to be real. With every imaginary mode, which is 0.2% of all, taken as a real one of the same size, the sums over the zone give a mean frequency of 126 cm⁻¹, a zero-point energy of 23.4 meV per atom, and at 298 K an entropy of 43.6 and a heat capacity of 24.0 J/(K·mol of atoms). The lowest gap in the spectrum runs from 163 to 171 cm⁻¹.", "It's calculated as a metal, without LO–TO splitting, so if the real crystal has a gap, the top of each band of modes may be too low.", "The forces are those of its calculated ferromagnetic order at 0 K."]}, "run_times": {"this_property": ["Our DFT code, r²SCAN+rVV10 single point, 48 runs (spin-polarised): from 25 s (8 atoms, 512 k-points) to 5.2 min (16 atoms, 512 k-points) on 16 vCPUs (AMD EPYC), summing to 1.9 h.", "phonopy, phonon spectrum and thermal properties from given force constants (8 atoms): 2 s on 4 vCPUs (AMD EPYC).", "phonopy, phonon density of states from given force constants (8 atoms): 2 s on 4 vCPUs (AMD EPYC).", "phonopy, phonon dispersion from given force constants (8 atoms): 2 s on 4 vCPUs (AMD EPYC).", "Together these used 31 vCPU-hours."]}}